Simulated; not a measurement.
{"formula": "Y12Fe6Bi", "space_group": "Im-3", "property": "orbital make-up of the electronic states", "method": {"name": "r²SCAN, with Löwdin's projections of the states", "program": "our DFT code", "known_error": "In our tests on 61 crystals, our DFT code and VASP agreed within 0.05 eV on a centre and 1 point on a share nine times in ten, but another choice of orbitals often changes a share by 10 to 60% of itself, and typically moves a centre by 0.1 eV, or by 0.3 for an early metal's d and 0.7 for a metal's p."}, "notes": ["Our DFT code projects the states on free atoms' orbitals, made orthogonal by Löwdin's method, and our own script averages over energy, so counts and shares are approximate.", "A shell's centre is the mean energy of the middle 80% of its filled states, over all its element's atoms, and its marks are the means around their 10% and 90% points. Its count includes its share of the bonds, so a formally empty shell has one too.", "Energies are from the Fermi level, and states are counted down to −12 eV, or −17 for Y 4d, Bi 6s and Bi 6p. A shell may have gaps between its marks, so its centre is a mean and needn't be a level. Weight in a distant band can pull a mark far out, and the centre too.", "Densities of states are of both spins, and are converged to about 5%, except beside narrow peaks and in dips. Those at the Fermi level are averaged over about 0.1 eV, so beside a steep edge they take in its tail.", "The rest of the states lies in shells that aren't named, such as most elements' outer s, or in no orbital, as between the atoms. Most metals' empty p shells aren't projected on, so their neighbours' counts and shares take in part of that weight.", "The d shell of Y is wide enough to take in part of the neighbours' states, so its weight in the filled states and at the Fermi level can be too high.", "These states are calculated without spin–orbit coupling, which would split Bi 6p.", "The remaining notes are on the crystal's structure and ground state.", "r²SCAN puts the magnetic metals Cr, Fe and Co too low in energy beside many of their compounds, so one that has been made can seem unstable, most of all where that element is among its competing phases.", "r²SCAN can give a metal moments that are too large, or that the real one lacks, and can choose the wrong order."], "structure": {"cell": {"a": 9.87}, "sites": [["Y", "24g", 0, 0.196, 0.2996], ["Fe", "12e", 0.1098, 0, 0.5], ["Bi", "2a", 0, 0, 0]], "relaxed_in": "r²SCAN", "starting_structure": "a calculated one from the Alexandria database"}, "values": {"filled_shells": {"Y 4d": {"electrons_per_atom": 2.1, "centre_eV": -1.48, "lower_mark_eV": -3.3, "upper_mark_eV": -0.3}, "Fe 3d": {"electrons_per_atom": 6.8, "centre_eV": -2.2, "lower_mark_eV": -3.6, "upper_mark_eV": -0.8}, "Bi 6s": {"electrons_per_atom": 1.6, "centre_eV": -11.37, "lower_mark_eV": -11.4, "upper_mark_eV": -10.7}, "Bi 6p": {"electrons_per_atom": 3.9, "centre_eV": -3.05, "lower_mark_eV": -4.0, "upper_mark_eV": -1.5}}, "states_at_the_fermi_level_per_eV_per_atom": 0.95, "mean_states_per_eV_per_atom_in_ranges_from_the_fermi_level": {"−1.5 to 0 eV": 1.02, "−0.3 to 0 eV": 0.79, "0 to 0.3 eV": 0.87, "0 to 1.5 eV": 1.12}, "shares_at_the_fermi_level_percent": {"Y 4d": 59, "Fe 3d": 25, "Bi 6p": 1, "the rest": 15}, "states_at_the_fermi_level_per_eV_per_atom_of_its_element": {"Y 4d": 0.88, "Fe 3d": 0.74, "Bi 6s": 0.024, "Bi 6p": 0.23}}, "ground_state": {"method": "r²SCAN", "program": "our DFT code", "energy_above_hull_meV_per_atom": 98, "magnetic_order": "ferromagnetic"}, "notes_on_the_results": {"notes": ["Within 1.5 eV of the Fermi level the density of states, per eV and atom and averaged over about 0.1 eV, is highest (1.75) at −0.85 eV. It stays above half of that from −1.68 to −0.58 eV, which reaches beyond those 1.5 eV. Within 1.5 eV of the Fermi level it is lowest (0.32) at +0.50 eV."]}, "run_times": {"this_property": ["Our DFT code, r²SCAN single point with density of states (19 atoms, 5×5×5 k-mesh, 10×10×10 k-mesh for the density of states, spin-polarised): 1.8 min on 16 vCPUs (AMD EPYC)."]}}